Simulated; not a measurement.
{"formula": "Pd2CuSn", "space_group": "Pmma", "property": "Mössbauer parameters", "of": {"nucleus": "119Sn"}, "method": {"name": "r²SCAN", "program": "dft", "known_error": "In our tests its isomer shifts missed 27 measured ones by 0.12 mm/s on average, and its splittings were typically a quarter off, and too large for tin(II)."}, "notes": ["The parameters are for atoms at rest. Velocities are for the γ ray of 23.87 keV. The splitting has the sign of eQVzz, for the excited level's tabulated quadrupole moment Q of −132 mb (Stone, IAEA, INDC(NDS)-0833, 2021). A site's number counts its element's sites in the structure's order.", "The isomer shift is against CaSnO₃ or SnO₂, from the density at the nucleus by a straight line that is fitted to the measured shifts of 27 sites. How well it ranks similar crystals hasn't been tested.", "Spin–orbit coupling is left out, which can move the gradients at and beside Sn. In our tests it moved some heavy elements' by next to nothing, and Bi's in Bi₂Se₃ by over half.", "Where the asymmetry is near 1, the signs and Vzz's axis say little."], "structure": {"cell": {"a": 7.859, "b": 3.924, "c": 7.983}, "sites": [["Pd", "2e", 0.25, 0, 0.0026], ["Pd", "2f", 0.25, 0.5, 0.261], ["Pd", "4i", 0.0134, 0, 0.7383], ["Cu", "2e", 0.25, 0, 0.4953], ["Cu", "2f", 0.25, 0.5, 0.7466], ["Sn", "2b", 0, 0.5, 0], ["Sn", "2d", 0, 0.5, 0.5]], "relaxed_in": "r²SCAN", "starting_structure": "a calculated one from the Materials Cloud three-dimensional crystals database, as copied in the data set Massive Atomic Diversity"}, "values": {"sites": {"Sn1": {"isomer_shift_mm_per_s": 1.63, "quadrupole_splitting_mm_per_s": -0.34, "Vzz_1e21_V_per_m2": 4.14, "asymmetry": 0.09, "Vzz_axis": "towards a neighbouring Cu"}, "Sn2": {"isomer_shift_mm_per_s": 1.55, "quadrupole_splitting_mm_per_s": 0.72, "Vzz_1e21_V_per_m2": -7.7, "asymmetry": 0.89, "Vzz_axis": "at 26° to its shortest bond (to Pd)"}}, "mean_isomer_shift_mm_per_s": 1.59}, "ground_state": {"method": "r²SCAN", "program": "dft", "energy_above_hull_meV_per_atom": 73, "magnetic_order": "none"}, "notes_on_the_results": {"notes": ["At Sn1, a coarser mesh of k-points changes the quadrupole splitting by 0.03 mm/s.", "By Löwdin's projections, Sn1's valence shell holds 1.43 s and 2.68 p electrons, of which the p orbital along the axis of Vzz holds 0.89 electrons, and the two across it 0.89 each on average; Sn2's valence shell holds 1.44 s and 2.86 p electrons, of which the p orbital along the axis of Vzz holds 0.98 electrons, and the two across it 0.94 each on average. These counts move charge from anions to cations, so they compare only between sites with like neighbours, and to about 0.03 electron. In our tests an imbalance of under 0.2 electron followed the gradient poorly. In a few test crystals an s electron was worth about +3.6 mm/s of shift, and a p electron −0.4.", "The remaining notes are on the crystal's structure and ground state.", "Another structure of this formula, one from Alexandria in space group Pmmn, lies 63 meV per atom below the crystal."]}, "run_times": {"this_property": ["r²SCAN single point with electric field gradients, 2 runs (16 atoms): 21 s (400 k-points) and 38 s (784 k-points) on 16 vCPUs (AMD EPYC).", "r²SCAN single point (16 atoms, 350 k-points): 28 s on 16 vCPUs (AMD EPYC).", "Together these used 23 vCPU-minutes."]}}